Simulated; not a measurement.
{"formula": "Mg2P2O7", "space_group": "C2/m", "property": "band gap", "method": {"name": "HSE06, without phonons or spin–orbit coupling, but for the values that name the coupling", "program": "dft"}, "notes": ["Coordinates of k are in the reciprocal axes of the conventional cell."], "values": {"band_gap_eV": 7.5, "gap_type": "indirect", "valence_top_at": "zone-boundary point k = (0, 0, 0.5)", "conduction_bottom_at": "Γ", "least_direct_gap_eV": 7.75, "least_direct_gap_at": "Γ", "band_gap_with_spin_orbit_eV": 7.5}, "structure": {"cell": {"a": 6.462, "b": 8.288, "c": 4.507, "beta": 103.67}, "sites": [["Mg", "4g", 0, 0.3121, 0], ["P", "4i", 0.2198, 0, 0.4065], ["O", "2c", 0, 0, 0.5], ["O", "4i", 0.3812, 0, 0.7131], ["O", "8j", 0.2264, 0.1524, 0.2203]], "relaxed_in": "r²SCAN", "starting_structure": "a calculated one from the Materials Project"}, "ground_state": {"method": "r²SCAN", "program": "dft", "energy_above_hull_meV_per_atom": 0, "band_gap_eV": 6.33, "magnetic_order": "none"}, "notes_on_the_results": {"notes": ["Spin–orbit coupling doesn't change the gap in r²SCAN on this structure, and so is taken not to change HSE06's."], "on_the_method": {"known_error": "In our tests on 19 crystals other than halides to which it gave over 6 eV, HSE06 missed the measured gap, mostly an edge of absorption, by 0.65 eV on average, and was usually too narrow."}}, "run_times": {"this_property": ["HSE06 single point with band energies (11 atoms, 48 k-points, bands at 2 k-points): 18 s on 16 vCPUs (Intel Xeon).", "r²SCAN+SOC single point with band energies (11 atoms, 80 k-points, with a search for the band edges): 43 s on 16 vCPUs (Intel Xeon).", "Together these used 16 vCPU-minutes.", "Of these, the runs added for a study of the band edges with spin–orbit coupling used 11 vCPU-minutes."]}}